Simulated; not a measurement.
{"formula": "La6Pt5", "space_group": "C2/m", "property": "relaxed structure and formation energy", "method": {"name": "r²SCAN", "program": "our DFT code", "known_error": "On alloys and other crystals with few anions or none in our tests, it missed measured formation enthalpies by 0.05 eV per atom and volumes by 1.5% on average. Its competing phases and elements may have used any of our builds. Put on one zero, their energies agreed within 0.13 meV per atom in nine of ten, but about one magnetic run in fifty ended in another state."}, "notes": ["A learned potential took the relaxation's first steps, and DFT finished it. No distortion of lower symmetry was looked for, except any that an order of spins or orbitals brings, so the crystal may be unstable against one.", "The values with spin–orbit coupling rest on a further run, with no atom moved. All the others leave it out. In our tests on six compounds, our DFT code and VASP differed by 0.01 eV per atom on average in the coupling's effect on the formation energy.", "The hull is built from a list of measured and predicted phases of these elements, in the same method. Most of those were relaxed by a learned potential and then loosely by DFT, which in a few left the potential's cell as it was.", "In our tests the cohesive energies of 22 transition metals missed by 0.4 eV per atom on average, and a compound carries its elements' errors in proportion.", "The states at the Fermi level are averaged over about 0.1 eV.", "A label such as La1 counts that element's sites, in the structure's order.", "The formation energy is relative to double hcp La and fcc Pt.", "Our list of phases has no other structure of this formula, so none was compared."], "values": {"formation_energy_eV_per_atom": -1.161, "energy_above_hull_meV_per_atom": 18, "cohesive_energy_eV_per_atom": 5.89, "band_gap_eV": 0.0, "states_at_fermi_level_per_eV_per_atom": 0.76, "unenhanced_sommerfeld_coefficient_mJ_per_K2_per_mol_of_atoms": 1.79, "density_g_per_cm3": 9.25, "volume_Å3_per_atom": 29.52, "magnetic_order": "none", "formation_energy_with_spin_orbit_eV_per_atom": -1.116, "band_gap_with_spin_orbit_eV": 0.0, "states_at_fermi_level_with_spin_orbit_per_eV_per_atom": 0.74, "dimensions_of_bonding": 3, "is_polar": false, "nearest_neighbours_Å": {"La–Pt": 2.91}, "neighbours": {"La1": "5 Pt (1 at 2.91, 2 at 2.98 and 2 at 3.00 Å) [square pyramid]", "La2": "5 Pt at 2.94 to 3.01 Å [square pyramid]", "Pt1": "6 La (2 at 2.91 and 4 at 3.01 Å) [octahedron, angles 86 to 94°]", "Pt2": "6 La (2 at 2.94, 2 at 2.98 and 2 at 3.01 Å) [octahedron, angles 87 to 95°]", "Pt3": "6 La (2 at 2.99 and 4 at 3.00 Å) [octahedron, angles 88 to 94°]"}, "lowest_mixture_of_other_formulas": [{"formula": "La4Pt3", "space_group": "R-3c", "share_of_atoms": 0.636, "formation_energy_eV_per_atom": -1.126, "structure_is_from": "Alexandria"}, {"formula": "LaPt", "space_group": "Cmcm", "share_of_atoms": 0.364, "formation_energy_eV_per_atom": -1.273, "structure_is_from": "the Materials Project"}], "energy_above_that_mixture_meV_per_atom": 18}, "structure": {"cell": {"a": 7.364, "b": 12.751, "c": 7.333, "beta": 109.39}, "sites": [["La", "4i", 0.2398, 0, 0.7538], ["La", "8j", 0.2403, 0.1727, 0.2418], ["Pt", "2a", 0, 0, 0], ["Pt", "4g", 0, 0.3379, 0], ["Pt", "4h", 0, 0.1677, 0.5]], "relaxed_in": "r²SCAN", "before_relaxation": {"source": "a calculated one from the Alexandria database", "space_group": "C2/m", "cell": {"a": 7.374, "b": 12.755, "c": 7.363, "beta": 109.33}, "sites": [["La", "4i", 0.2389, 0, 0.7529], ["La", "8j", 0.2401, 0.1731, 0.2411], ["Pt", "2a", 0, 0, 0], ["Pt", "4g", 0, 0.3384, 0], ["Pt", "4h", 0, 0.1677, 0.5]]}}, "notes_on_the_results": {"notes": ["The relaxed crystal is itself among the listed phases, one from Alexandria.", "No lower state came from starting with parallel or opposed spins."]}, "run_times": {"relaxation_and_ground_state": ["The learned potential PET-MAD, first guess at the structure, which DFT may not use (11 atoms): 20 s on 4 vCPUs (AMD EPYC).", "Our DFT code, r²SCAN single point, 3 runs (11 atoms): from 16 s (5×5×5 k-mesh, light settings) to 25 s (3×3×3 k-mesh, spin-polarised) on 4 vCPUs (AMD EPYC), summing to 63 s.", "Our DFT code, r²SCAN single point, 17 runs: from 9 s (11 atoms, 5×5×5 k-mesh, spin-polarised, light settings) to 49 s (22 atoms, 75 k-points, spin-polarised, light settings) on 16 vCPUs (AMD EPYC), summing to 5.5 min.", "Our DFT code, r²SCAN relaxation (11 atoms, 5×5×5 k-mesh, 5 steps): 14 s on 16 vCPUs (AMD EPYC).", "Our DFT code, r²SCAN single point with band energies (11 atoms, 135 k-points, bands at 241 k-points): 35 s on 16 vCPUs (AMD EPYC).", "Our DFT code, r²SCAN single point with density of states (11 atoms, 4×4×4 k-mesh, 8×8×8 k-mesh for the density of states): 18 s on 16 vCPUs (AMD EPYC).", "Our DFT code, r²SCAN+SOC single point with density of states (11 atoms, 4×4×4 k-mesh, 8×8×8 k-mesh for the density of states): 57 s on 16 vCPUs (AMD EPYC).", "Together these used 2.1 vCPU-hours."]}}